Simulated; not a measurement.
{"formula": "Ba2MnTaO6", "space_group": "Pnma", "property": "altermagnetism and spin splitting", "method": {"name": "r²SCAN+U (U = 1.7 eV on Mn)", "program": "dft", "known_error": "Its classing of a given order agreed with a second analysis for all 137 antiferromagnets in our tests, so it is as sure as the calculated order and structure."}, "notes": ["The values leave out spin–orbit coupling.", "The remaining notes are on the crystal's structure and ground state.", "In our tests on oxides, the gap in r²SCAN with a U missed measured ones by 0.5 eV on average, and was about as often too wide as too narrow.", "r²SCAN+U can choose the wrong magnetic order, or give one to a crystal that really has none."], "caution": "The crystal's structure or ground state is in some doubt; see the notes after the results.", "structure": {"cell": {"a": 11.618, "b": 7.94, "c": 5.831}, "sites": [["Ba", "8d", 0.1249, 0.0004, 0.2344], ["Mn", "4c", 0.3736, 0.25, 0.2358], ["Ta", "4c", 0.1253, 0.25, 0.7318], ["O", "4c", 0.0017, 0.25, 0.4822], ["O", "4c", 0.008, 0.25, 0.966], ["O", "4c", 0.2467, 0.25, 0.9565], ["O", "4c", 0.2494, 0.25, 0.4718], ["O", "8d", 0.1258, 0.5027, 0.7291]], "relaxed_in": "r²SCAN+U (U = 1.7 eV on Mn)", "starting_structure": "a calculated one from the Alexandria database"}, "values": {"is_altermagnet": false, "largest_spin_moment_within_a_sphere_μB": 3.38, "best_other_order_less_best_altermagnet_meV_per_magnetic_atom": -17}, "ground_state": {"method": "r²SCAN+U", "program": "dft", "energy_above_hull_meV_per_atom": 3, "magnetic_order": "antiferromagnetic"}, "notes_on_the_results": {"notes": ["In the calculated order, spins are opposed in all of the Mn–Mn pairs at 5.65 Å and in all at 5.70 Å. The real crystal's pattern can be another.", "It isn't an altermagnet, since an inversion takes one spin's atoms to the other's, which makes the two spins' bands the same at every k-point. Of the orders that were searched, the best altermagnet lies 17 meV per Mn higher. That compares the best order of each sort on the structure and k-points of the search's rougher runs, and so leaves out what each gains by relaxing.", "The remaining notes are on the crystal's structure and ground state.", "In rougher runs, whose k-points may differ, another magnetic order lies only 3.0 meV per Mn above the one that is given, and has a gap in r²SCAN+U that is about 0.5 eV wider."]}}